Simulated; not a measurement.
{"series": "Permittivity and gap: rutile TiO₂ with 2 Al for Ti and 1 O vacancy in 16 formula units, in the lowest arrangement found, as a (101) film under biaxial strain", "what_changes": "the strain", "about": "These values are gathered from the members' own records, and the series may have further members that aren't given here. A pair of members is compared in the methods that have both. The methods disagree on it if two put it in opposite orders, each by more than any stated margin, and it's otherwise too close to tell if one is within that margin. Signs are counted likewise. A percentage is null where the mean size is within the margin. Agreement between methods doesn't show that they're right.", "quantities": [{"quantity": "1000 over the static permittivity normal to the film", "methods_and_checks": ["DFT in VASP at 0 K, in small ordered cells, from structures that the learned potential PET-MAD proposed. Each functional has its own relaxations. A ferroelectric cell's permittivity is that of one frozen domain. So a dopant or strain that makes it more polar can lower it here, and yet raise it at room temperature, by bringing the Curie point nearer. No such permittivity has a check against measurements. Of the checks against measurements that bear on such cells, r²SCAN+rVV10 passed 1 and missed 4, as the members' records say. It missed the check of changes with doping and alloying. A doped cell is one arrangement in one shape of cell, either of which can decide the sign of a change. Undoped rutile TiO₂ is much too soft here. Its permittivity in r²SCAN+rVV10 is about 270 along a and 440 along c, against a measured 90 and 167 at room temperature, and 115 and 251 at 4 K (Samara and Peercy). So it probably turns polar too readily with strain or dopants. In PBEsol even the stress-free crystal distorts, by its vibration at (½, ½, ¼), which the real one doesn't."]}, {"quantity": "1000 over the mean static permittivity"}, {"quantity": "the permittivity between fields of ±1 MV/cm normal to the film", "methods_and_checks": ["DFT in VASP at 0 K, in small ordered cells, from structures that the learned potential PET-MAD proposed. Each functional has its own relaxations. Of the checks against measurements that bear on such cells, r²SCAN+rVV10 passed none and missed 1, as the members' records say. A doped cell is one arrangement in one shape of cell, either of which can decide the sign of a change."]}, {"quantity": "the gap, in eV", "methods_and_checks": ["DFT in VASP at 0 K, in small ordered cells, from structures that the learned potential PET-MAD proposed. Each functional has its own relaxations, but for the hybrids and any G₀W₀, which are on the r²SCAN+rVV10 structures. Of the checks against measurements that bear on such cells, HSE06 passed 1 and missed none, as the members' records say. A doped cell is one arrangement in one shape of cell, either of which can decide the sign of a change."], "agreement": {"margin": 0.02, "all methods": {"on_each_pair's_order": {"agree": 4, "disagree": 1, "too_close_to_tell": 5}}, "LDA against r²SCAN+rVV10": {"on_each_pair's_order": {"agree": 4, "disagree": 0, "too_close_to_tell": 6}, "mean_difference": -0.396, "mean_absolute_difference_as_percent_of_the_mean_size": 16.9}, "HSE06 against r²SCAN+rVV10": {"on_each_pair's_order": {"agree": 4, "disagree": 0, "too_close_to_tell": 6}, "mean_difference": 1.2, "mean_absolute_difference_as_percent_of_the_mean_size": 51.3}, "dielectric-dependent hybrid against r²SCAN+rVV10": {"on_each_pair's_order": {"agree": 4, "disagree": 0, "too_close_to_tell": 6}, "mean_difference": 1.01, "mean_absolute_difference_as_percent_of_the_mean_size": 43.0}}}]}